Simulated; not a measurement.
{"formula": "CsHSi2O5", "space_group": "Pnma", "property": "infrared spectrum", "method": {"name": "r²SCAN, from the harmonic vibrations at Γ and the Born charges", "program": "dft", "known_error": "In our tests of r²SCAN on 200 measured infrared and Raman lines of 41 crystals, half of the frequencies were within 1.6% and nine in ten within 7%, soft ones worst, but no intensity was compared with a measurement."}, "notes": ["By symmetry, the optical modes are 13Ag + 11B1g + 13B2g + 11B3g, seen in Raman spectra alone; 15B1u + 13B2u + 15B3u, seen in infrared spectra alone; and 14Au, seen in neither.", "Only a few kinds of bond are examined in naming a mode's motion, so it may also stretch others.", "The lines are at their harmonic, transverse frequencies, and a negative one is imaginary. Stability away from Γ wasn't calculated. Intensities are areas, averaged over directions and for a mole of the formula as it's written. A relative one has the largest as 100, and is null where symmetry forbids the line. Brackets give the direction of the field that is absorbed. Only the main shares of the kinetic energy are given.", "The remaining notes are on the crystal's structure and ground state.", "The gap in r²SCAN is typically 20 to 30% too narrow, by our tests."], "caution": "Some of these results are doubtful; see the notes after them.", "values": {"infrared_active_lines": 43, "strongest_line_cm-1": null, "as_calculated_for_the_unstable_structure": {"strongest_line_cm-1": null, "its_intensity_km_per_mol": null, "total_intensity_km_per_mol": 12421, "highest_polar_longitudinal_frequency_cm-1": 1403, "lines": [{"frequency_cm-1": -555, "symmetry": "Au", "relative_intensity": null, "raman_active": false, "kinetic_energy": "H 73%, Si 19%", "motion": "stretches O–H antisymmetrically"}, {"frequency_cm-1": -466, "symmetry": "B1u (∥ c)", "relative_intensity": 100, "raman_active": false, "kinetic_energy": "H 66%, Si 20%", "motion": "stretches O–H antisymmetrically"}, {"frequency_cm-1": -325, "symmetry": "B2u (∥ b)", "relative_intensity": 5, "raman_active": false, "kinetic_energy": "H 54%, Si 31%"}, {"frequency_cm-1": 23, "symmetry": "B3u (∥ a)", "relative_intensity": 0, "raman_active": false, "kinetic_energy": "Cs 99%"}, {"frequency_cm-1": 28, "symmetry": "Ag", "relative_intensity": null, "raman_active": true, "kinetic_energy": "Cs 57%, O 26%, Si 17%"}, {"frequency_cm-1": 35, "symmetry": "Au", "relative_intensity": null, "raman_active": false, "kinetic_energy": "O 42%, Cs 41%, Si 16%"}, {"frequency_cm-1": 38, "symmetry": "B1g", "relative_intensity": null, "raman_active": true, "kinetic_energy": "O 39%, Cs 33%, Si 28%"}, {"frequency_cm-1": 40, "symmetry": "B2g", "relative_intensity": null, "raman_active": true, "kinetic_energy": "Cs 96%"}, {"frequency_cm-1": 46, "symmetry": "B1u (∥ c)", "relative_intensity": 0, "raman_active": false, "kinetic_energy": "Cs 67%, O 30%"}, {"frequency_cm-1": 48, "symmetry": "Ag", "relative_intensity": null, "raman_active": true, "kinetic_energy": "Cs 75%, O 18%"}, {"frequency_cm-1": 56, "symmetry": "B2g", "relative_intensity": null, "raman_active": true, "kinetic_energy": "Cs 84%, O 15%"}, {"frequency_cm-1": 56, "symmetry": "B1u (∥ c)", "relative_intensity": 0, "raman_active": false, "kinetic_energy": "O 62%, Cs 29%"}, {"frequency_cm-1": 64, "symmetry": "Au", "relative_intensity": null, "raman_active": false, "kinetic_energy": "Cs 58%, O 29%"}, {"frequency_cm-1": 65, "symmetry": "Ag", "relative_intensity": null, "raman_active": true, "kinetic_energy": "Cs 65%, O 22%"}, {"frequency_cm-1": 66, "symmetry": "B3g", "relative_intensity": null, "raman_active": true, "kinetic_energy": "Cs 99%"}, {"frequency_cm-1": 66, "symmetry": "B3u (∥ a)", "relative_intensity": 0, "raman_active": false, "kinetic_energy": "O 50%, Cs 34%, Si 16%"}, {"frequency_cm-1": 68, "symmetry": "B2g", "relative_intensity": null, "raman_active": true, "kinetic_energy": "O 75%, Cs 20%"}, {"frequency_cm-1": 73, "symmetry": "B1u (∥ c)", "relative_intensity": 0, "raman_active": false, "kinetic_energy": "Cs 54%, O 37%"}, {"frequency_cm-1": 84, "symmetry": "B1g", "relative_intensity": null, "raman_active": true, "kinetic_energy": "Cs 67%, O 22%"}, {"frequency_cm-1": 87, "symmetry": "B3u (∥ a)", "relative_intensity": 0, "raman_active": false, "kinetic_energy": "O 72%, Cs 16%"}, {"frequency_cm-1": 89, "symmetry": "B2u (∥ b)", "relative_intensity": 1, "raman_active": false, "kinetic_energy": "Cs 48%, O 37%"}, {"frequency_cm-1": 104, "symmetry": "Ag", "relative_intensity": null, "raman_active": true, "kinetic_energy": "O 82%, Si 15%"}, {"frequency_cm-1": 107, "symmetry": "B1g", "relative_intensity": null, "raman_active": true, "kinetic_energy": "O 65%, Si 35%"}, {"frequency_cm-1": 110, "symmetry": "B2u (∥ b)", "relative_intensity": 0, "raman_active": false, "kinetic_energy": "O 66%, Si 33%"}, {"frequency_cm-1": 151, "symmetry": "B3u (∥ a)", "relative_intensity": 0, "raman_active": false, "kinetic_energy": "O 86%"}, {"frequency_cm-1": 156, "symmetry": "B2u (∥ b)", "relative_intensity": 0, "raman_active": false, "kinetic_energy": "O 91%", "motion": "shifts HO₂ groups"}, {"frequency_cm-1": 158, "symmetry": "B3g", "relative_intensity": null, "raman_active": true, "kinetic_energy": "O 76%, Si 24%", "motion": "turns HO₂ groups"}, {"frequency_cm-1": 160, "symmetry": "B2g", "relative_intensity": null, "raman_active": true, "kinetic_energy": "O 63%, Si 37%"}, {"frequency_cm-1": 204, "symmetry": "Au", "relative_intensity": null, "raman_active": false, "kinetic_energy": "O 84%", "motion": "shifts HO₂ groups"}, {"frequency_cm-1": 239, "symmetry": "B2g", "relative_intensity": null, "raman_active": true, "kinetic_energy": "O 98%", "motion": "turns HO₂ groups"}, {"frequency_cm-1": 240, "symmetry": "B1u (∥ c)", "relative_intensity": 0, "raman_active": false, "kinetic_energy": "O 96%", "motion": "shifts HO₂ groups"}, {"frequency_cm-1": 241, "symmetry": "B3g", "relative_intensity": null, "raman_active": true, "kinetic_energy": "O 64%, Si 36%"}, {"frequency_cm-1": 244, "symmetry": "Ag", "relative_intensity": null, "raman_active": true, "kinetic_energy": "O 95%"}, {"frequency_cm-1": 247, "symmetry": "B1u (∥ c)", "relative_intensity": 0, "raman_active": false, "kinetic_energy": "O 90%", "motion": "shifts HO₂ groups"}, {"frequency_cm-1": 263, "symmetry": "B1g", "relative_intensity": null, "raman_active": true, "kinetic_energy": "O 93%"}, {"frequency_cm-1": 263, "symmetry": "B3u (∥ a)", "relative_intensity": 0, "raman_active": false, "kinetic_energy": "O 96%"}, {"frequency_cm-1": 264, "symmetry": "Ag", "relative_intensity": null, "raman_active": true, "kinetic_energy": "O 96%"}, {"frequency_cm-1": 267, "symmetry": "Au", "relative_intensity": null, "raman_active": false, "kinetic_energy": "O 79%, Si 17%", "motion": "shifts HO₂ groups"}, {"frequency_cm-1": 275, "symmetry": "B2u (∥ b)", "relative_intensity": 0, "raman_active": false, "kinetic_energy": "O 88%", "motion": "shifts HO₂ groups"}, {"frequency_cm-1": 285, "symmetry": "B3u (∥ a)", "relative_intensity": 0, "raman_active": false, "kinetic_energy": "O 90%", "motion": "shifts HO₂ groups"}, {"frequency_cm-1": 305, "symmetry": "B3g", "relative_intensity": null, "raman_active": true, "kinetic_energy": "O 83%, Si 17%"}, {"frequency_cm-1": 323, "symmetry": "Au", "relative_intensity": null, "raman_active": false, "kinetic_energy": "O 93%"}, {"frequency_cm-1": 341, "symmetry": "B3g", "relative_intensity": null, "raman_active": true, "kinetic_energy": "O 67%, Si 33%"}, {"frequency_cm-1": 341, "symmetry": "B2g", "relative_intensity": null, "raman_active": true, "kinetic_energy": "O 92%"}, {"frequency_cm-1": 355, "symmetry": "B1g", "relative_intensity": null, "raman_active": true, "kinetic_energy": "O 75%, Si 25%"}, {"frequency_cm-1": 357, "symmetry": "B1u (∥ c)", "relative_intensity": 0, "raman_active": false, "kinetic_energy": "O 91%"}, {"frequency_cm-1": 395, "symmetry": "Au", "relative_intensity": null, "raman_active": false, "kinetic_energy": "Si 54%, O 45%"}, {"frequency_cm-1": 403, "symmetry": "B3u (∥ a)", "relative_intensity": 1, "raman_active": false, "kinetic_energy": "O 58%, Si 39%"}, {"frequency_cm-1": 404, "symmetry": "Ag", "relative_intensity": null, "raman_active": true, "kinetic_energy": "O 75%, Si 25%"}, {"frequency_cm-1": 418, "symmetry": "B2g", "relative_intensity": null, "raman_active": true, "kinetic_energy": "O 88%"}, {"frequency_cm-1": 421, "symmetry": "Ag", "relative_intensity": null, "raman_active": true, "kinetic_energy": "O 69%, Si 31%"}, {"frequency_cm-1": 429, "symmetry": "B2u (∥ b)", "relative_intensity": 0, "raman_active": false, "kinetic_energy": "O 53%, Si 45%"}, {"frequency_cm-1": 429, "symmetry": "B3u (∥ a)", "relative_intensity": 3, "raman_active": false, "kinetic_energy": "O 64%, Si 32%"}, {"frequency_cm-1": 430, "symmetry": "B1u (∥ c)", "relative_intensity": 0, "raman_active": false, "kinetic_energy": "O 97%"}, {"frequency_cm-1": 441, "symmetry": "B1g", "relative_intensity": null, "raman_active": true, "kinetic_energy": "O 54%, Si 46%"}, {"frequency_cm-1": 461, "symmetry": "B2g", "relative_intensity": null, "raman_active": true, "kinetic_energy": "O 81%, Si 19%"}, {"frequency_cm-1": 471, "symmetry": "B3g", "relative_intensity": null, "raman_active": true, "kinetic_energy": "O 64%, Si 36%"}, {"frequency_cm-1": 495, "symmetry": "B3u (∥ a)", "relative_intensity": 0, "raman_active": false, "kinetic_energy": "O 85%"}, {"frequency_cm-1": 500, "symmetry": "Ag", "relative_intensity": null, "raman_active": true, "kinetic_energy": "O 83%, Si 17%"}, {"frequency_cm-1": 539, "symmetry": "Au", "relative_intensity": null, "raman_active": false, "kinetic_energy": "O 78%, Si 16%"}, {"frequency_cm-1": 574, "symmetry": "B2u (∥ b)", "relative_intensity": 2, "raman_active": false, "kinetic_energy": "O 61%, Si 27%"}, {"frequency_cm-1": 587, "symmetry": "B1u (∥ c)", "relative_intensity": 15, "raman_active": false, "kinetic_energy": "O 78%"}, {"frequency_cm-1": 592, "symmetry": "B1g", "relative_intensity": null, "raman_active": true, "kinetic_energy": "O 73%, Si 27%"}, {"frequency_cm-1": 598, "symmetry": "B2g", "relative_intensity": null, "raman_active": true, "kinetic_energy": "O 74%, Si 26%"}, {"frequency_cm-1": 604, "symmetry": "B3g", "relative_intensity": null, "raman_active": true, "kinetic_energy": "O 83%, Si 17%", "motion": "stretches O–H symmetrically"}, {"frequency_cm-1": 626, "symmetry": "B2u (∥ b)", "relative_intensity": 1, "raman_active": false, "kinetic_energy": "O 64%, Si 25%"}, {"frequency_cm-1": 631, "symmetry": "Ag", "relative_intensity": null, "raman_active": true, "kinetic_energy": "O 72%, Si 28%", "motion": "stretches O–H symmetrically"}, {"frequency_cm-1": 633, "symmetry": "B1g", "relative_intensity": null, "raman_active": true, "kinetic_energy": "O 58%, Si 42%"}, {"frequency_cm-1": 648, "symmetry": "B1u (∥ c)", "relative_intensity": 3, "raman_active": false, "kinetic_energy": "Si 72%, O 28%"}, {"frequency_cm-1": 682, "symmetry": "B2g", "relative_intensity": null, "raman_active": true, "kinetic_energy": "Si 62%, O 38%"}, {"frequency_cm-1": 760, "symmetry": "Au", "relative_intensity": null, "raman_active": false, "kinetic_energy": "Si 80%, O 19%", "motion": "stretches Si–O"}, {"frequency_cm-1": 766, "symmetry": "B3g", "relative_intensity": null, "raman_active": true, "kinetic_energy": "Si 80%, O 20%", "motion": "stretches Si–O"}, {"frequency_cm-1": 766, "symmetry": "B1u (∥ c)", "relative_intensity": 1, "raman_active": false, "kinetic_energy": "Si 79%, O 20%", "motion": "stretches Si–O"}, {"frequency_cm-1": 771, "symmetry": "B3u (∥ a)", "relative_intensity": 2, "raman_active": false, "kinetic_energy": "Si 76%, O 20%", "motion": "stretches Si–O"}, {"frequency_cm-1": 779, "symmetry": "B2g", "relative_intensity": null, "raman_active": true, "kinetic_energy": "Si 76%, O 24%", "motion": "stretches Si–O"}, {"frequency_cm-1": 780, "symmetry": "Ag", "relative_intensity": null, "raman_active": true, "kinetic_energy": "Si 79%, O 21%", "motion": "stretches Si–O"}, {"frequency_cm-1": 971, "symmetry": "Au", "relative_intensity": null, "raman_active": false, "kinetic_energy": "O 82%", "motion": "stretches Si–O"}, {"frequency_cm-1": 997, "symmetry": "B3u (∥ a)", "relative_intensity": 21, "raman_active": false, "kinetic_energy": "O 71%, Si 23%", "motion": "stretches Si–O"}, {"frequency_cm-1": 999, "symmetry": "B2u (∥ b)", "relative_intensity": 0, "raman_active": false, "kinetic_energy": "O 77%, Si 23%", "motion": "stretches Si–O"}, {"frequency_cm-1": 1000, "symmetry": "B1g", "relative_intensity": null, "raman_active": true, "kinetic_energy": "O 77%, Si 23%", "motion": "stretches Si–O"}, {"frequency_cm-1": 1002, "symmetry": "Ag", "relative_intensity": null, "raman_active": true, "kinetic_energy": "O 77%, Si 23%", "motion": "stretches Si–O"}, {"frequency_cm-1": 1015, "symmetry": "B1u (∥ c)", "relative_intensity": 0, "raman_active": false, "kinetic_energy": "O 67%, Si 28%", "motion": "stretches Si–O"}, {"frequency_cm-1": 1015, "symmetry": "B3g", "relative_intensity": null, "raman_active": true, "kinetic_energy": "O 91%", "motion": "stretches Si–O"}, {"frequency_cm-1": 1023, "symmetry": "B3u (∥ a)", "relative_intensity": 0, "raman_active": false, "kinetic_energy": "O 56%, Si 25%, H 18%", "motion": "stretches Si–O"}, {"frequency_cm-1": 1035, "symmetry": "Au", "relative_intensity": null, "raman_active": false, "kinetic_energy": "O 78%, Si 22%", "motion": "stretches Si–O"}, {"frequency_cm-1": 1038, "symmetry": "B3g", "relative_intensity": null, "raman_active": true, "kinetic_energy": "O 80%, Si 20%", "motion": "stretches Si–O"}, {"frequency_cm-1": 1040, "symmetry": "B2u (∥ b)", "relative_intensity": 0, "raman_active": false, "kinetic_energy": "O 52%, Si 41%", "motion": "stretches Si–O"}, {"frequency_cm-1": 1048, "symmetry": "B2g", "relative_intensity": null, "raman_active": true, "kinetic_energy": "O 81%, Si 19%", "motion": "stretches Si–O"}, {"frequency_cm-1": 1074, "symmetry": "B1g", "relative_intensity": null, "raman_active": true, "kinetic_energy": "O 66%, Si 34%", "motion": "stretches Si–O"}, {"frequency_cm-1": 1098, "symmetry": "Ag", "relative_intensity": null, "raman_active": true, "kinetic_energy": "O 63%, Si 37%", "motion": "stretches Si–O"}, {"frequency_cm-1": 1117, "symmetry": "B3u (∥ a)", "relative_intensity": 8, "raman_active": false, "kinetic_energy": "H 63%, Si 23%", "motion": "stretches O–H antisymmetrically"}, {"frequency_cm-1": 1131, "symmetry": "B3g", "relative_intensity": null, "raman_active": true, "kinetic_energy": "O 73%, Si 27%", "motion": "stretches Si–O"}, {"frequency_cm-1": 1136, "symmetry": "B1g", "relative_intensity": null, "raman_active": true, "kinetic_energy": "O 79%, Si 21%", "motion": "stretches Si–O"}, {"frequency_cm-1": 1167, "symmetry": "B2g", "relative_intensity": null, "raman_active": true, "kinetic_energy": "O 66%, Si 34%", "motion": "stretches Si–O"}, {"frequency_cm-1": 1177, "symmetry": "Au", "relative_intensity": null, "raman_active": false, "kinetic_energy": "O 60%, Si 26%", "motion": "stretches Si–O"}, {"frequency_cm-1": 1178, "symmetry": "B1u (∥ c)", "relative_intensity": 0, "raman_active": false, "kinetic_energy": "O 54%, Si 28%, H 19%", "motion": "stretches Si–O"}, {"frequency_cm-1": 1188, "symmetry": "B2u (∥ b)", "relative_intensity": 13, "raman_active": false, "kinetic_energy": "O 63%, Si 22%, H 15%", "motion": "stretches Si–O"}, {"frequency_cm-1": 1259, "symmetry": "Au", "relative_intensity": null, "raman_active": false, "kinetic_energy": "H 97%", "motion": "bends HO₂ groups"}, {"frequency_cm-1": 1259, "symmetry": "B2u (∥ b)", "relative_intensity": 1, "raman_active": false, "kinetic_energy": "H 98%", "motion": "bends HO₂ groups"}, {"frequency_cm-1": 1267, "symmetry": "B1u (∥ c)", "relative_intensity": 0, "raman_active": false, "kinetic_energy": "H 97%", "motion": "bends HO₂ groups"}, {"frequency_cm-1": 1271, "symmetry": "B3u (∥ a)", "relative_intensity": 0, "raman_active": false, "kinetic_energy": "H 97%", "motion": "bends HO₂ groups"}, {"frequency_cm-1": 1391, "symmetry": "B2u (∥ b)", "relative_intensity": 0, "raman_active": false, "kinetic_energy": "H 96%", "motion": "bends HO₂ groups"}, {"frequency_cm-1": 1392, "symmetry": "Au", "relative_intensity": null, "raman_active": false, "kinetic_energy": "H 96%", "motion": "bends HO₂ groups"}, {"frequency_cm-1": 1398, "symmetry": "B1u (∥ c)", "relative_intensity": 0, "raman_active": false, "kinetic_energy": "H 96%", "motion": "bends HO₂ groups"}, {"frequency_cm-1": 1403, "symmetry": "B3u (∥ a)", "relative_intensity": 0, "raman_active": false, "kinetic_energy": "H 96%", "motion": "bends HO₂ groups"}]}}, "structure": {"cell": {"a": 4.984, "b": 8.84, "c": 12.866}, "sites": [["Cs", "4c", 0.0721, 0.25, 0.4436], ["H", "4a", 0, 0, 0], ["Si", "8d", 0.027, 0.5701, 0.1818], ["O", "4c", 0.4508, 0.25, 0.6556], ["O", "8d", 0.1036, 0.027, 0.0822], ["O", "8d", 0.221, 0.532, 0.2808]], "relaxed_in": "r²SCAN", "starting_structure": "a calculated one from the Materials Project"}, "ground_state": {"method": "r²SCAN", "program": "dft", "energy_above_hull_meV_per_atom": 0, "magnetic_order": "none"}, "notes_on_the_results": {"notes": ["The mode at 466i cm⁻¹ would give the strongest line if its frequency were real. No line or strength counts as a value, since the structure is unstable.", "The Born charges, as means over directions and each element's atoms, are 1.31 for Cs, 1.05 for H, 3.16 for Si and −1.74 for O. A line's dipole needn't follow from the mean Born charges, since their principal values run from 0.20 to 2.64 for H and from −2.83 to −1.05 for O.", "An imaginary frequency means that in r²SCAN the crystal would distort along that vibration. Moving the atoms along the vibration at 555i cm⁻¹ would lower the space group to P2_12_12_1.", "A proton lies in a short hydrogen bond, which harmonic vibrations describe poorly."]}, "run_times": {"this_property": ["r²SCAN DFPT Γ-point phonons, permittivity and Born charges with their ground state (36 atoms, 24 k-points, further k-points of its own for the field's response): 1.9 min on 16 vCPUs (AMD EPYC)."]}}